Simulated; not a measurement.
{"formula": "Li2SrRu2O7", "space_group": "I4/mmm", "property": "band gap", "method": {"name": "HSE06, without phonons or spin–orbit coupling", "program": "dft", "known_error": "In our one test on a magnet of a 4d or 5d metal HSE06's gap was about 2 eV wider than the measured one, and in 44 magnetic insulators of 3d metals it missed by 0.7 eV on average."}, "notes": ["Whether the gap is direct is judged in the zone of the magnetic cell, which is twice as large as the crystal's primitive cell and folds its bands.", "The remaining notes are on the crystal's structure and ground state.", "r²SCAN can choose the wrong magnetic order, or give one to a crystal that really has none."], "caution": "The crystal's structure or ground state is in some doubt; see the notes after the results.", "structure": {"cell": {"a": 3.859, "c": 17.539}, "sites": [["Li", "4d", 0, 0.5, 0.25], ["Sr", "2a", 0, 0, 0], ["Ru", "4e", 0, 0, 0.384], ["O", "2b", 0, 0, 0.5], ["O", "4e", 0, 0, 0.2786], ["O", "8g", 0, 0.5, 0.109]], "relaxed_in": "r²SCAN", "starting_structure": "a calculated one from the Open Quantum Materials Database"}, "values": {"band_gap_eV": 1.83, "gap_type": "indirect", "least_direct_gap_eV": 1.92}, "ground_state": {"method": "r²SCAN", "program": "dft", "energy_above_hull_meV_per_atom": 44, "band_gap_eV": 0.65, "magnetic_order": "antiferromagnetic"}, "notes_on_the_results": {"notes": ["The remaining notes are on the crystal's structure and ground state.", "The ground state leaves out spin–orbit coupling, which is strong on Ru, and can change or remove the moments, and with them the order and any gap."]}, "run_times": {"this_property": ["HSE06 single point with band energies (24 atoms, 36 k-points, bands at 5 k-points, spin-polarised): 53 s on 16 vCPUs (Intel Xeon)."]}}